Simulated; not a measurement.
{"formula": "Sr5CaAl2O8F2", "space_group": "Fmm2", "property": "point defect", "of": {"defect": "Al vacancy"}, "method": {"name": "HSE06 supercell at one k-point, with the atoms held where r²SCAN left them after a search in PBEsol, and corrected for its size", "program": "VASP 6.6.1, with our DFT code for the band gap and the permittivities, and pydefect 0.10.1 for the correction"}, "notes": ["Charges from +3 to −3 were calculated, in a supercell of 72 atoms whose images lie 9.5 Å apart. There, at one mean-value k-point, away from Γ, VASP relaxed 52 defect structures with PBEsol, and then, with r²SCAN, the best at each charge that the defect held. A relaxation stops, often at its first step in the second functional, once it is predicted to gain under 4 meV more in the first or 8 meV in the second, and that gain is counted. One that runs out of steps may have up to 50 meV left. The size correction (after Kumagai and Oba) uses a static permittivity of 16.1 to 17.1 by axis.", "At a charge of −1 or above, the vacancy's holes can bond the anions around it in many ways. So further starting structures brought those anions together, or moved one towards the empty site. The most promising new structures, if any, were also relaxed in r²SCAN, and count where it finds them clearly lower. A still lower one isn't ruled out.", "Only the nearest neighbours are listed, so longer bonds may be left out.", "The remaining notes are on the crystal's structure and ground state.", "The gap in r²SCAN is typically 20 to 30% too narrow, by our tests."], "caution": "Some of these results are doubtful; see the notes after them.", "structure": {"cell": {"a": 9.514, "b": 11.077, "c": 9.41}, "sites": [["Sr", "4a", 0, 0, 0], ["Sr", "8b", 0.25, 0.25, 0.0903], ["Sr", "8d", 0.1678, 0, 0.3359], ["Ca", "4a", 0, 0, 0.6623], ["Al", "8c", 0, 0.2497, 0.3366], ["O", "8c", 0, 0.1471, 0.4831], ["O", "8c", 0, 0.1466, 0.1934], ["O", "16e", 0.1418, 0.1473, 0.8327], ["F", "8d", 0.2441, 0, 0.5872]], "relaxed_in": "r²SCAN", "starting_structure": "a calculated one from the Materials Project"}, "values": {"host_band_gap_eV": 5.99, "stable_charges": [3, 2, 1, -1, -3], "further_charges_may_be_stable": true, "transition_levels": [{"charges": "+3/+2", "above_valence_band_eV": 0.75, "below_conduction_band_eV": 5.25}, {"charges": "+2/+1", "above_valence_band_eV": 1.04, "below_conduction_band_eV": 4.96}, {"charges": "+1/-1", "above_valence_band_eV": 1.4, "below_conduction_band_eV": 4.6}, {"charges": "-1/-3", "above_valence_band_eV": 2.15, "below_conduction_band_eV": 3.84}]}, "ground_state": {"method": "r²SCAN", "program": "our DFT code", "energy_above_hull_meV_per_atom": 9, "magnetic_order": "none"}, "notes_on_the_results": {"notes": ["VASP then ran HSE06 on seven of the defect's structures and on the perfect cell, with the atoms held. Those are the states that were stable in r²SCAN or might become so, and the hybrid hasn't tested any other charge. The valence-band top is the perfect cell's highest level, moved by r²SCAN's step from its k-point to the true top, and the gap of 6.0 eV is HSE06's by our DFT code.", "A hybrid can put a charge's structures and spins in another order than r²SCAN does, and tends to favour bonds between anions. So any other one that r²SCAN had relaxed was to be repeated too, if by r²SCAN's differences of energy it would come within 0.2 eV of being stable in HSE06, or within 0.8 eV where it has more such bonds than r²SCAN's choice. That added three runs, at a charge of +3, +1 and 0. For the charge of +3, a state with one more such bond and no unpaired electron lies 0.22 eV below the first one that HSE06 ran, and takes its place. r²SCAN had put it about as low as its own choice.", "As the Fermi level rises through the gap, the defect's charge goes from +3 to +2, then +1, then −1, then −3. (+3/+2) lies 0.75 eV above the valence-band top and 5.25 eV below the conduction-band bottom. (+2/+1) lies 1.04 eV above the valence-band top and 4.96 eV below the conduction-band bottom. (+1/−1) lies 1.40 eV above the valence-band top and 4.60 eV below the conduction-band bottom. It takes more than one electron at once (negative U), and there the charge 0 lies 0.12 eV higher. (−1/−3) lies 2.15 eV above the valence-band top and 3.84 eV below the conduction-band bottom. It takes more than one electron at once, but there the charge −2 lies 0.06 eV higher, so near that a negative U isn't shown.", "Counting from the valence-band top, the study from r²SCAN's energies, in the same gap, has (+3/+2) at 0.50 eV; (+2/+1) at 1.11 eV; (+1/0) at 1.16 eV; (0/−1) at 1.48 eV; (−1/−2) at 1.94 eV; (−2/−3) at 2.22 eV.", "At a charge of −3, its 4 nearest O (at first 1.77 Å away) move about 0.25 Å outwards. At a charge of −1, its 4 nearest O (at first 1.77 Å away) move by up to 0.3 Å outwards and 0.2 Å inwards, and two O have formed a bond of 1.51 Å. At a charge of +1, one O atom nearby moves 1.5 Å, into the empty site, and then has 2 O at 1.45 to 1.48 Å. At a charge of +2, with one unpaired electron and 78% of the atoms' spin on two O, one O atom nearby moves 1.2 Å towards the site, and then has 1 O at 1.42 Å, while one other O atom moves 1.0 Å, and 4 atoms have between them formed 2 O–O bonds of 1.43 Å. At a charge of +3, one O atom nearby moves 1.8 Å, into the empty site, and then has 2 O at 1.41 to 1.51 Å, while one other O atom moves 1.7 Å, and 4 atoms have between them formed 3 O–O bonds of 1.40 to 1.51 Å.", "At a charge of +3, HSE06 leaves a force of 1.2 eV/Å, net of any in the perfect cell, on an atom, so that state might gain up to some tenths of an eV by relaxing.", "In the study in r²SCAN, the last hole at a charge of +3 is bound hardly more deeply, if at all, than one that traps itself in the perfect crystal, which gains 0.77 eV with its self-interaction avoided. So it may belong or pass to the host, and that charge may not be stable. HSE06 often makes so wide a gap too narrow, by a few tenths of an eV or, in the widest, by over 2 eV, so levels may lie further from one edge or both than is given, and one just inside the true gap may be missed."], "on_the_method": {"known_error": "This sort of defect wasn't checked systematically, but donors' levels deeper than 0.1 eV were 0.3 eV from measured ones on average, and anion vacancies' 0.5 eV."}}, "run_times": {"this_property": ["Our DFT code, r²SCAN single point (18 atoms, 36 k-points): 14 s on 4 vCPUs (Intel Xeon).", "Our DFT code, HSE06 single point with band energies (18 atoms, 3×3×3 k-mesh, bands at 2 k-points): 69 s on 16 vCPUs (Intel Xeon).", "Our DFT code, r²SCAN single point with band energies (18 atoms, 75 k-points, bands at 4 k-points): 16 s on 4 vCPUs (Intel Xeon).", "Our DFT code, r²SCAN DFPT Γ-point phonons, permittivity and Born charges with their ground state (18 atoms, 36 k-points, further k-points of its own for the field's response): 35 s on 16 vCPUs (AMD EPYC).", "pydefect, finite-size charge corrections, 65 runs: 2 to 3 s each on 4 vCPUs, summing to 2.5 min.", "Its runs, timed or not, include those on the perfect crystal, and the semilocal search for the defect's structures."]}}